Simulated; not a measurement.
{"formula": "Ba2TbNbO6", "space_group": "I4/m", "property": "the electronic and static permittivities, Born charges and optical vibrations at Γ", "method": {"name": "the dielectric response, starting from the crystal as relaxed in HSE06", "program": "our DFT code", "run_in": "HSE06", "as_run": ["Our DFT code calculated the response to a field and the vibrations at Γ by perturbation theory in HSE06, for the relaxed crystal. The force constants come from a coarser k-mesh than usual, and are corrected by the change that r²SCAN shows between the two."], "by_quantity": ["birefringence: HSE06, of the electrons alone, at long wavelengths; in size", "refractive index: HSE06, of the electrons alone, at long wavelengths"], "in_general": "Perturbation theory gives the electronic permittivity and, except in most magnets, the Born charges. Where it can't take the ground state's functional, another stands in. Harmonic vibrations give the ions' part. Against measurements, r²SCAN's electronic permittivity was typically 5% off (HSE06's 2%), at worst 31% high or 66% low, and the top frequency 3%. Across 120 crystals, r²SCAN's static permittivity was typically 4% off below 20, and 21% above. Our DFT code gives the electrons' response and force constants. A repeat uses VASP. Our own scripts take slopes where runs give only forces or Berry phases, impose symmetry and sum rules, find the modes, and apply Gonze and Lee's formulas.", "caveats": ["Our PAW files hold the 4f electrons of Tb in the core, as those of a trivalent ion, so its 4f moments and levels are left out unless a method treats that shell by name."]}, "notes": ["Our DFT code calculated the response to a field and the vibrations at Γ by perturbation theory in HSE06, for the relaxed crystal. The force constants come from a coarser k-mesh than usual, and are corrected by the change that r²SCAN shows between the two."], "caution": "Some of these results are doubtful; see the notes after them.", "structure": {"cell": {"a": 5.961, "c": 8.497}, "sites": [["Ba", "4d", 0, 0.5, 0.25], ["Tb", "2a", 0, 0, 0], ["Nb", "2b", 0, 0, 0.5], ["O", "4e", 0, 0, 0.2657], ["O", "8h", 0.2344, 0.2979, 0]], "relaxed_in": "HSE06", "starting_structure": "a measured one from the Crystallography Open Database"}, "values": {"electronic_permittivity": 4.22, "static_permittivity": 46.2, "refractive_index": 2.055, "birefringence": 0.013, "lowest_optical_vibration_at_Γ_in_cm⁻¹": 13, "highest_vibration_at_Γ_without_the_longitudinal_shift_in_cm⁻¹": 809, "highest_vibration_at_Γ_with_the_longitudinal_shift_in_cm⁻¹": 809}, "notes_on_the_results": {"notes": ["Electronic permittivity ε∞, with the ions held: 4.21 in the plane of a and b and 4.26 along c, with a mean of 4.22. Well below the gap and above the vibrations, the mean gives a refractive index of 2.055, and the birefringence is 0.013, with the higher index for a field along c.", "Born charges in e, as means over directions: Ba +2.72, Tb +4.76, Nb +6.81, O1 −2.83 (principal values −4.67, −1.91 and −1.91), O2 −2.84 (principal values −4.62, −1.97 and −1.92).", "Static permittivity, with the ions free and the cell held: 48.5 in the plane of a and b and 41.8 along c, with a mean of 46.2. Of the 42.0 that the ions add to the mean, 15.5 comes from the vibration at 96 cm⁻¹ (kinetic energy 51% Ba and 33% O), 9.81 from that at 161 cm⁻¹ (53% Tb and 41% O) and 5.91 from that at 168 cm⁻¹ (53% Tb and 45% O). The polar vibrations' mean frequency, weighted by what each adds and taken over inverse squares, is 124 cm⁻¹.", "Optical vibrations at Γ, without the longitudinal shift, run from 13 to 809 cm⁻¹, and number 27. The lowest one's kinetic energy is 96% O, and the highest one's 100% O. With the field that a long polar wave brings, the polar vibrations reach 697 cm⁻¹ at most, so the highest frequency is still the 809 of one that isn't polar.", "The lowest frequency is too near zero to tell whether the crystal would distort, since for such a vibration a real one under 20 cm⁻¹ can't be told from an imaginary one."], "on_the_method": {"caveats": ["The lowest frequency is too near zero to tell whether the crystal would distort, since for such a vibration a real one under 20 cm⁻¹ can't be told from an imaginary one."]}}, "run_times": {"this_calculation": ["Our DFT code, HSE06 DFPT Γ-point phonons with their ground state (10 atoms, 3×3×3 k-mesh): 4.2 min on 16 vCPUs (AMD EPYC).", "Our DFT code, r²SCAN DFPT Γ-point phonons with their ground state (10 atoms, 3×3×3 k-mesh): 88 s on 4 vCPUs (AMD EPYC).", "Our DFT code, r²SCAN DFPT Γ-point phonons with their ground state (10 atoms, 4×4×4 k-mesh): 51 s on 16 vCPUs (AMD EPYC).", "Our DFT code, HSE06 single point (10 atoms, 16 k-points): 14 s on 16 vCPUs (AMD EPYC).", "Our DFT code, HSE06 DFPT permittivity and Born charges with their ground state, 2 runs (10 atoms): 99 s (16 k-points) and 9.9 min (4×4×4 k-mesh, 4×4×4 k-mesh for the field's response in a reduced basis, 2×2×2 k-mesh for the exact exchange in that response) on 16 vCPUs (Intel Xeon).", "Together these used 4.6 vCPU-hours."]}}